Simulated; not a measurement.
{"formula": "BaSr2SnO", "space_group": "P4/mmm", "property": "surface energy and work function", "of": {"face": "(1 1 0)", "termination": "half a plane of Sr, with BaSnO at 1.84 Å beneath it as cut"}, "method": {"name": "r²SCAN+rVV10 on a slab", "program": "dft", "known_error": "In our r²SCAN tests, work functions were 0.2 eV too low on average and up to 0.7 (37 faces of 16 crystals), and five elements' mean surface energies within 21% of measurement; compounds' are untested."}, "notes": ["The surface stress is rough: in our test on one face of a metal, it went from 0.8 to 1.9 N/m with the mesh and the thickness.", "The cut leaves half of one plane on each side, and a face that ends in a whole plane can have very different values.", "The cut breaks 10.2 Sr–Sn (3.72 Å), 5.1 Ba–Sn (3.67 Å) and 5.1 Sr–O (2.60 Å) bonds per nm², for the two new faces together.", "The slab is bare and stoichiometric. A learned potential (PET-OMat) chose its cut and starting positions, from which r²SCAN+rVV10 relaxed it. A reconstruction may have been missed, and no other thickness was tried.", "The values leave out spin–orbit coupling."], "caution": "Some of these results are doubtful; see the notes after them.", "structure": {"cell": {"a": 5.193, "c": 5.329}, "sites": [["Ba", "1a", 0, 0, 0], ["Sr", "2e", 0, 0.5, 0.5], ["Sn", "1c", 0.5, 0.5, 0], ["O", "1b", 0, 0, 0.5]], "relaxed_in": "r²SCAN+rVV10", "starting_structure": "a calculated one from the Alexandria database", "slab": {"atoms": 20, "thickness_A": 14.7, "surface_cell": {"a": 5.33, "b": 7.34, "gamma": 90.0}}}, "values": {"surface_energy_J_per_m2": 0.69, "work_function_eV": 1.95, "tensile_surface_stress_averaged_over_directions_N_per_m": 0.4, "outer_atoms_move_out_from_slab_middle_A": {"Sr": -0.52}}, "ground_state": {"method": "r²SCAN+rVV10", "program": "dft", "energy_above_hull_meV_per_atom": 28, "magnetic_order": "none"}, "notes_on_the_results": {"notes": ["Those differ slightly, which adds to the error of any difference between the runs, and can by itself fail a check.", "The remaining notes are on the crystal's structure and ground state.", "The ground state's bands, in r²SCAN+rVV10, touch or overlap only slightly, and that functional can close a real gap."]}, "run_times": {"this_property": ["The learned potential PET-OMat, first guess at the structure, which DFT may not use (5 atoms): 10 s on 4 vCPUs (AMD EPYC).", "The learned potential PET-OMat, screening and relaxations of candidate slabs, 3 runs (at most 112 atoms): from 25 s (1 face) to 2.8 min (12 faces) on 16 vCPUs (AMD EPYC), summing to 4.2 min.", "r²SCAN+rVV10 relaxation in a fixed cell, 5 runs (cell with vacuum): from 15 s (15 atoms, 49 k-points, 4 steps) to 68 s (30 atoms, 28 k-points, 5 steps) on 16 vCPUs, summing to 3.4 min.", "r²SCAN+rVV10 single point, 5 runs: from 15 s (15 atoms, 121 k-points, cell with vacuum) to 36 s (20 atoms, 88 k-points, cell with vacuum) on 16 vCPUs, summing to 2.0 min.", "r²SCAN+rVV10 single point, 3 runs (5 atoms): from 46 s (1,573 k-points) to 97 s (1,584 k-points) on 4 vCPUs (Intel Xeon), summing to 3.5 min.", "r²SCAN+rVV10 single point, 2 runs (30 atoms, 66 k-points, cell with vacuum): 2.0 min each on 16 vCPUs (AMD EPYC).", "Together these used 3.9 vCPU-hours.", "These runs were for 5 cuts of its faces together."]}}